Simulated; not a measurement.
{"fragment": "MoCl", "formula": "MoCl", "face": "Mo₅Si₃(110)", "about": "Part of a network of reactions for the thermal atomic layer deposition of Mo5Si3 on itself. The slab was cut from the crystal at rev-vdW-DF2's lattice (a = 9.661, c = 4.905 Å), and is 6.8 Å thick, with its lowest 39% of atoms held and Si outermost. In rev-vdW-DF2 it had the lowest surface energy of 18 endings of 3 low-index faces that aren't polar, each in its smallest cell, at chemical potentials midway between those of the film's equilibria with its two neighbouring solids. In rev-vdW-DF2's tests of this slab with Cl, CO and an adatom, a finer k-mesh than the energies' moved an energy of adsorption by up to 0.01 eV (0.7%), a wider cell (where the site was the same) by 0.010 eV (0.5%), and more held layers by 0.11 eV (5.8%), where the percentages are of those energies' mean size.", "method": "Plane-wave PAW DFT. rev-vdW-DF2 made the structures and vibrations, from starts that learned potentials proposed, and r²SCAN+rVV10, optB88-vdW and RPBE are single points on those structures. optB88-vdW is close kin to rev-vdW-DF2, so their agreement shows little, and RPBE has no dispersion, so it binds large fragments too weakly. A star marks what is adsorbed. Each fragment is alone in its cell on a clean face, where a film that grows is crowded and rough. Energies are electronic, with no zero-point energy unless they say so. The slab is Mo30Si24, with its lowest 21 atoms held, in a cell of 1.01 nm² by 22.5 Å, with a dipole correction. Its k-mesh is 2×2 shifted for structures and 3×3 for energies, which are extrapolated from a Gaussian smearing of 0.2 eV. Each energy had a search for lower electronic states. rev-vdW-DF2's also tested for a magnet, and the other methods have spin only where it found one. Free molecules and solids were relaxed in rev-vdW-DF2 too, in cells and meshes of their own, and each method has one cutoff for them and the slab. Atoms count as bonded within 1.22 times the sum of their covalent radii plus 0.1 Å, and hollows of different stacking aren't told apart. Wavenumbers are with the slab held still, so by the reduced mass the stretch of a bond to one of its atoms is too low, by up to about half where that atom is much the lighter.", "search": "The learned potential PET-MAD relaxed 40 starts, which were made by docking it at random sites. It then tried 16 changes to the lowest. Another learned potential relaxed 48 more starts. DFT relaxed 5 of the proposed structures.", "known_errors": ["Against 9 binding energies of H, O and small molecules on Ru, Rh and Ir, derived from measurements, the mean absolute error was 0.33 eV (29% of the mean size) in rev-vdW-DF2, 0.49 (43%) in r²SCAN+rVV10, 0.33 (29%) in optB88-vdW and 0.29 (25%) in RPBE. In rev-vdW-DF2, all of them were too strong. RPBE's error is mostly that of NH₃ and two alkanes, which it binds too weakly or not at all. In rev-vdW-DF2, 7 differences between them of over 0.2 eV (0.61 on average) were 25% off, and 100% had the right sign. So rev-vdW-DF2 missed our pass mark (0.2 eV and 25%, with differences under 50% off and 85% right in sign). Trends between faces are barely tested. No measured case had a halogen, a precursor or a large ligand, or was on Mo or a compound.", "In all 26 whole reactions that were checked against tabulated enthalpies (of metal halides, carbonyls and RuO₄), all four methods put the way from the gaseous precursor to the film too far uphill, by a mean 1.6 to 1.9 eV a molecule (47% to 57% of the mean size). Their spread doesn't show this error, and how it's shared among the steps is unknown.", "A random 75 early fragments were searched again, about three times as hard and from another seed. In rev-vdW-DF2 that found a state over 0.1 eV lower (3% of a mean formation energy) in 6 of them, by at most 0.8 eV. The larger ones among them had had about 50 to 65 starts on PET-MAD, where later ones have 112."], "first_starts_that_became_something_else_on_PET-MAD": {"Mo* + Cl*": 1}, "formation_energy_eV": {"reaction": "Mo(solid) + HCl(g) → MoCl* + 0.5 H2(g)", "rev-vdW-DF2": -0.59, "r²SCAN+rVV10": -0.71, "optB88-vdW": -0.68, "RPBE": -0.54, "range": "0.17 eV, 27% of their mean size (0.12 eV without RPBE)", "signs": "agree"}, "in_rev-vdW-DF2": {"bonded": "Mo to 3 Mo and 3 Si", "bonds_to_the_slab_Å": {"Mo1–Si(s)": [2.39, 2.44, 2.44], "Mo1–Mo(s)": [3.02, 3.04, 3.04]}, "own_bonds_Å": {"Mo1–Cl2": 2.26}, "bader_charge_e": -0.01, "bader_charges_e": {"Mo1": 0.5, "Cl2": -0.51}, "work_function_eV": {"clean": 4.92, "with_it": 5.29}, "d_band_centre_of_the_bonded_atoms_when_clean_eV": -0.35, "largest_move_of_a_slab_atom_Å": 0.11, "wavenumbers_cm-1": "39 46 131 162 212 399", "poses_and_their_eV_above_it_on_the_structures_mesh": [["Mo to 3 Mo and 3 Si", 0.0], ["Mo to 3 Mo and 3 Si; Cl to 2 Mo", 0.1]], "structure_Å": "Mo1 0.00 0.00 0.82; Cl2 -0.48 -0.51 2.97; Mo(s) 0.61 0.66 -2.06; Si(s) -1.08 -1.17 -0.97; Mo(s) -1.92 1.51 -0.98; Mo(s) 1.65 -1.80 -0.98; Si(s) 2.24 0.61 0.07; Si(s) 0.44 2.28 0.07"}, "run_times": ["a search for a fragment's poses with the learned potential PET-MAD (56 atoms): 201 s on 16 vCPUs (Intel Xeon).", "relaxations with a learned potential, and not DFT (56 atoms): 2 s on one shared H100.", "rev-vdW-DF2 relaxation of a slab, 6 runs (54 to 56 atoms): 20 to 219 s each on 16 vCPUs (AMD EPYC, Intel Xeon).", "rev-vdW-DF2 single point on a slab, with a search for lower electronic states, 4 runs (54 to 56 atoms): 14 to 266 s each on 16 vCPUs (AMD EPYC, Intel Xeon).", "r²SCAN+rVV10 single point on a slab, with a search for lower electronic states, 2 runs (54 to 56 atoms): 105 to 110 s each on 16 vCPUs (Intel Xeon).", "optB88-vdW single point on a slab, with a search for lower electronic states, 2 runs (54 to 56 atoms): 19 to 54 s each on 16 vCPUs (AMD EPYC, Intel Xeon).", "RPBE single point on a slab, with a search for lower electronic states, 2 runs (54 to 56 atoms): 16 to 64 s each on 16 vCPUs (AMD EPYC, Intel Xeon).", "rev-vdW-DF2 force constants of an adsorbate by finite differences in the DFT code (56 atoms): 114 s on 16 vCPUs (AMD EPYC)."]}